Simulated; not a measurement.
{"formula": "CsLiHgS2", "space_group": "Cmme", "property": "point defect", "of": {"defect": "La on Hg's site"}, "method": {"name": "r²SCAN+rVV10 supercell at one k-point, searched from several starting structures in PBEsol, corrected for its size, and set against HSE06's band edges", "program": "VASP 6.6.1, with our DFT code for the band edges and the permittivity, and pydefect 0.10.1 for the correction"}, "notes": ["Charges from +1 to −1 were calculated, in a supercell of 50 atoms whose images lie 9.9 Å apart. There, at one mean-value k-point, away from Γ, VASP relaxed eleven defect structures with PBEsol, and then, with r²SCAN+rVV10, the best at each charge that the defect held. A relaxation stops, often at its first step in the second functional, once it is predicted to gain under 4 meV more in the first or 8 meV in the second, and that gain is counted. One that runs out of steps may have up to 50 meV left. The size correction (after Kumagai and Oba) uses a static permittivity of 7.2 to 9.1 by axis.", "This La has its usual valence at a charge of +1, so at −1 the last electrons may be trapped on the host's atoms beside it. Only the nearest neighbours are listed, so longer bonds may be left out. HSE06 often makes so wide a gap too narrow, by a few tenths of an eV or, in the widest, by over 2 eV, so levels may lie further from one edge or both than is given, and one just inside the true gap may be missed. The edges' error also passes into the formation energies of charged states, and of those with a shallow or localised carrier.", "The remaining notes are on the crystal's structure and ground state.", "The gap in r²SCAN+rVV10 is typically 20 to 30% too narrow, by our tests.", "With spin–orbit coupling a gap in r²SCAN+rVV10 is usually too narrow, so it needn't be nearer the real one than the gap without."], "caution": "Some of these results are doubtful; see the notes after them.", "values": {"host_band_gap_eV": 3.49, "stable_charges": [1, -1], "transition_levels": [{"charges": "+1/-1", "above_valence_band_eV": 2.28, "below_conduction_band_eV": 1.21}], "formation_energy_with_fermi_level_at_valence_band_top_eV": {"+1": 0.48, "0": 3.05, "-1": 5.04}, "formation_energy_with_fermi_level_in_mid_gap_eV": 2.22, "growth_for_these_energies": {"favours_the_defect": "most", "chemical_potentials_from_elements_at_0_K_eV": {"La": -5.21, "Hg": 0.0}, "in_equilibrium_with": ["elemental Hg", "solid Li₂S from the Materials Project", "solid Cs₂HgS₂ (structure by analogy)", "solid CsLaS₂ from the Materials Project"]}, "capture_of_a_carrier": {"charge_before": -1, "captures": "hole", "zero_phonon_line_eV": 1.99, "relaxation_energy_eV": 0.69, "mean_phonon_energy_meV": 22, "huang_rhys_factor": null, "classical_barrier_to_nonradiative_capture_eV": 0.61, "emission_peak_if_radiative_eV": 1.3, "emission_width_at_300_K_eV": 0.46}}, "structure": {"cell": {"a": 6.146, "b": 14.265, "c": 6.137}, "sites": [["Cs", "4g", 0, 0.25, 0.26], ["Li", "4a", 0.25, 0, 0], ["Hg", "4d", 0, 0, 0.5], ["S", "8m", 0, 0.1057, 0.7886]], "relaxed_in": "r²SCAN+rVV10", "starting_structure": "a guess, made by putting other elements into another crystal's structure, and relaxing or resizing it with learned potentials"}, "ground_state": {"method": "r²SCAN+rVV10", "program": "our DFT code", "energy_above_hull_meV_per_atom": 0, "magnetic_order": "none"}, "notes_on_the_results": {"notes": ["Aligned by the mean electrostatic potential, HSE06's valence-band top lies 0.43 eV below r²SCAN+rVV10's, and its conduction-band bottom 0.18 eV above r²SCAN+rVV10's, whose gap is 2.88 eV with the supercell's settings. These values leave out spin–orbit coupling, which narrows the ground state's gap by 0.20 eV. Unless it is said below, a deep level stays put while those edges move, so its depth changes by that edge's shift.", "The level (+1/−1) takes more than one electron at once (negative U), and there the charge 0 lies 0.29 eV higher.", "At a charge of +1, it has 5 S at 2.65 to 3.22 Å and 2 Li at 3.00 to 3.04 Å, where Hg had 2 S at 2.33 Å, and lies 1.3 Å off the site. At a charge of −1, it has 4 S at 2.71 to 2.77 Å and 1 Li at 3.22 Å, where Hg had 2 S at 2.33 Å, and lies 0.4 Å off the site, and one S atom has moved 1.5 Å towards the defect's site.", "At a charge of −1 the defect can capture a hole from the valence-band top, which frees 1.99 eV. The atoms then move, by 15.2 amu^½ Å in mass-weighted distance, and give 0.69 eV to phonons, so the emission peaks at 1.30 eV. Of that relaxation, 0.11 eV is the correction for the cell's size, mostly for the ions' polarisation beyond it. The motion and its forces are only those within the cell. By the forces that set off that motion, the phonons' mean energy is 22 meV, and so the Huang–Rhys factor is 31. That makes the band 0.29 eV wide at half its height in the cold, and 0.46 eV at 300 K. The two states' parabolas cross 0.61 eV up, which is the classical barrier to capture without light. Any error in HSE06's gap passes into these energies. This capture is at the level (0/−1), 1.99 eV above the valence-band top and 1.50 eV below the conduction-band bottom. That isn't among the levels above, since the state at a charge of 0 misses being stable by 0.29 eV where it comes nearest. In that state, with one unpaired electron and 62% of the atoms' spin on one Hg and two S, it has 4 S at 2.68 to 2.86 Å and 1 Hg at 3.26 Å, where Hg had 2 S at 2.33 Å and 1 Hg at 3.07 Å, and lies 0.5 Å off the site, and one S atom has moved 0.9 Å towards the defect's site. Stiff modes rule the phonons' mean energy, and far softer ones the atoms' motion, so that Huang–Rhys factor can't be trusted. The hole is taken from its band's edge, though by this method it first traps itself in this crystal, by 0.19 eV, which would lower the zero-phonon line by as much. In our tests in GaN, this method's emission peaks were 0.15 to 0.9 eV too low.", "At a charge of −1 at least one starting structure didn't settle, or rearranged the whole cell, and is left out. Where La has a partly filled d or f shell, its levels are less sure, since r²SCAN misplaces such a shell.", "The supercell's shape and volume were held, and the strain around this La reaches its images, so the formation energies may be too high or too low.", "The remaining notes are on the crystal's structure and ground state.", "Learned potentials relaxed some other structures of this formula and put them higher, and DFT didn't calculate them, so one may still be lower."], "on_the_method": {"known_error": "Twenty donors' levels were 0.15 eV from measured ones on average, but the seven deeper than 0.1 eV were 0.4 off and the worst 1.4; formation energies were 0.5 eV off for Schottky and Frenkel pairs, nearly all in halides, and a like calculation of neutral oxygen vacancies was 0.8 eV off."}}, "run_times": {"this_property": ["Our DFT code, r²SCAN single point, 2 runs (10 atoms): 8 s (36 k-points) and 15 s (144 k-points) on 4 vCPUs (Intel Xeon).", "Our DFT code, r²SCAN single point with band energies, 4 runs (10 atoms): from 5 s (90 k-points, bands at 4 k-points) to 22 s (36 k-points, bands at 64 k-points) on 4 vCPUs, summing to 54 s.", "Our DFT code, HSE06 single point with band energies (10 atoms, 36 k-points, bands at 4 k-points): 46 s on 16 vCPUs (AMD EPYC).", "Our DFT code, r²SCAN DFPT Γ-point phonons, permittivity and Born charges with their ground state (10 atoms, 36 k-points, further k-points of its own for the field's response): 15 s on 16 vCPUs (AMD EPYC).", "pydefect, finite-size charge corrections, 10 runs: 1 to 3 s each on 4 vCPUs (AMD EPYC), summing to 20 s.", "Its runs, timed or not, include those on the perfect crystal, and any on an element, but not those behind its hull of competing phases."]}}